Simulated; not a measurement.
{"formula": "CaMoN3", "space_group": "C2/m", "property": "refractive index and optical absorption", "method": {"name": "r²SCAN by independent particles, moved to HSE06's gap, without excitons, local fields, phonons or spin–orbit coupling", "program": "dft", "known_error": "In our tests on 54 crystals with direct gaps over 1.2 eV, it missed the refractive index measured below the gap by 3% on average, while Abbe numbers were about a quarter too high, and absorption near the edge was often only half the measured."}, "notes": ["The onsets share the error of HSE06's gap. In our tests on 150 semiconductors to which it gave 1 to 4 eV, HSE06 missed the measured gap by 0.3 eV on average, and was up to about 1 eV too narrow in ionic ones.", "Coordinates of k are in the reciprocal axes of the conventional cell.", "The remaining notes are on the crystal's structure and ground state.", "The gap in r²SCAN is typically 20 to 30% too narrow, by our tests."], "caution": "The crystal's structure or ground state is in some doubt; see the notes after the results.", "structure": {"cell": {"a": 12.263, "b": 3.693, "c": 6.378, "beta": 104.81}, "sites": [["Ca", "4i", 0.1234, 0, 0.3312], ["Mo", "4i", 0.3492, 0, 0.1418], ["N", "4i", 0.1783, 0, 0.9859], ["N", "4i", 0.3437, 0, 0.415], ["N", "4i", 0.4973, 0, 0.8916]], "relaxed_in": "r²SCAN", "starting_structure": "a calculated one from the Materials Project"}, "values": {"refractive_index_at_long_wavelengths": 2.91, "electronic_permittivity": 8.47, "refractive_index_at_589_nm": 2.82, "refractive_index_at_589_nm_by_polarisation": {"nearly perpendicular to the bc plane": 2.55, "along b": 3.1, "at 4° from c": 3.21}, "birefringence_at_long_wavelengths": 0.772, "birefringence_at_589_nm": 0.664, "abbe_number": null, "onset_of_direct_absorption_at_1_per_μm_eV": 1.76, "onset_above_band_gap_eV": 0.01, "onset_of_direct_absorption_at_10_per_μm_eV": 1.85, "direct_absorption_at_589_nm_per_μm": 19, "efficiency_of_an_ideal_solar_cell_0.5_μm_thick_by_direct_absorption_percent": 27.4}, "ground_state": {"method": "r²SCAN", "program": "dft", "energy_above_hull_meV_per_atom": 115, "magnetic_order": "none"}, "notes_on_the_results": {"notes": ["Every transition is moved up by 0.59 eV, which makes the least direct gap 1.76 eV, as in HSE06. That is also its band gap, to within 0.02 eV.", "The transition across r²SCAN's least direct gap, at the zone-boundary point k = (0.5, 0.5, 0), is weak: its Kane energy 2|p|²/m is 0.50 eV, as a mean over polarisations. The first transition at that point whose mean Kane energy is 1 eV or more lies 2.71 eV higher. But absorption is strong just above that gap, so the transition across the least direct gap doesn't describe the edge.", "Some polarisation reaches 1 per μm at 1.76 eV, and at 1.88 eV all of them do, a spread of 0.12 eV. The first polarisation lies at 7° from a and the last nearly perpendicular to the ab plane, 87° apart.", "Up to 9 eV, the mean ε₂, smoothed, has 6 peaks, of which the lowest in energy and the most prominent are 8.2 at 2.0 eV, 6.0 at 3.5 eV, 7.8 at 5.1 eV and 7.5 at 7.3 eV.", "Light of 589 nm lies above the direct gap, so the index there is the real part of a complex one, which we haven't tested and which can change fast with the wavelength. The mean index doesn't rise from 656 nm to 486, where it is 4.53 and 2.84, so it has no Abbe number.", "Sunlight (AM1.5G) offers 21.1 mA/cm² above the band gap of 1.75 eV, of which a film 500 nm thick on a mirror, with no reflection at its front, absorbs 20.6. With only the radiative loss of a perfect absorber with that gap, a film's efficiency would be 27.4%.", "The remaining notes are on the crystal's structure and ground state.", "Learned potentials relaxed some other structures of this formula and put them higher, and DFT didn't calculate them, so one may still be lower."]}, "run_times": {"this_property": ["HSE06 single point with band energies (10 atoms, 135 k-points, bands at 9 k-points): 30 s on 16 vCPUs (AMD EPYC).", "r²SCAN single point with independent-particle optics, 2 runs (10 atoms, 128 k-points): 15 s (1 k-point for the optics, 34 empty bands) and 6.2 min (51 empty bands) on 4 vCPUs (AMD EPYC).", "Together these used 34 vCPU-minutes."]}}